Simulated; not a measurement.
{"formula": "Ni3Pt2Ga8", "space_group": "Cmmm", "property": "orbital make-up of the electronic states", "method": {"name": "r²SCAN, with Löwdin's projections of the states", "program": "our DFT code", "known_error": "In our tests on 61 crystals, our DFT code and VASP agreed within 0.05 eV on a centre and 1 point on a share nine times in ten, but another choice of orbitals often changes a share by 10 to 60% of itself, and typically moves a centre by 0.1 eV, or by 0.3 for an early metal's d and 0.7 for a metal's p."}, "notes": ["Our DFT code projects the states on free atoms' orbitals, made orthogonal by Löwdin's method, and our own script averages over energy, so counts and shares are approximate.", "A shell's centre is the mean energy of the middle 80% of its filled states, over all its element's atoms, and its marks are the means around their 10% and 90% points. Its count includes its share of the bonds, so a formally empty shell has one too.", "Energies are from the Fermi level, and states are counted down to −12 eV, or −17 for Ga 4s and Ga 4p. A shell may have gaps between its marks, so its centre is a mean and needn't be a level. Weight in a distant band can pull a mark far out, and the centre too.", "Densities of states are of both spins, and are converged to about 5%, except beside narrow peaks and in dips. Those at the Fermi level are averaged over about 0.1 eV, so beside a steep edge they take in its tail.", "The rest of the states lies in shells that aren't named, such as most elements' outer s, or in no orbital, as between the atoms. Most metals' empty p shells aren't projected on, so their neighbours' counts and shares take in part of that weight.", "These states are calculated without spin–orbit coupling, which would split Pt 5d."], "values": {"filled_shells": {"Ni 3d": {"electrons_per_atom": 8.9, "centre_eV": -2.32, "lower_mark_eV": -3.9, "upper_mark_eV": -1.2}, "Pt 5d": {"electrons_per_atom": 9.0, "centre_eV": -4.16, "lower_mark_eV": -6.2, "upper_mark_eV": -2.2}, "Ga 4s": {"electrons_per_atom": 1.1, "centre_eV": -7.25, "lower_mark_eV": -10.4, "upper_mark_eV": -2.7}, "Ga 4p": {"electrons_per_atom": 2.1, "centre_eV": -4.3, "lower_mark_eV": -8.9, "upper_mark_eV": -0.9}}, "states_at_the_fermi_level_per_eV_per_atom": 0.37, "mean_states_per_eV_per_atom_in_ranges_from_the_fermi_level": {"−1.5 to 0 eV": 0.44, "−0.3 to 0 eV": 0.34, "0 to 0.3 eV": 0.38, "0 to 1.5 eV": 0.3}, "shares_at_the_fermi_level_percent": {"Ga 4p": 44, "Ni 3d": 31, "Ga 4s": 10, "Pt 5d": 9, "the rest": 6}, "states_at_the_fermi_level_per_eV_per_atom_of_its_element": {"Ni 3d": 0.5, "Pt 5d": 0.21, "Ga 4s": 0.06, "Ga 4p": 0.26}}, "structure": {"cell": {"a": 8.036, "b": 12.192, "c": 4.007}, "sites": [["Ni", "2a", 0, 0, 0], ["Ni", "4h", 0.2371, 0, 0.5], ["Pt", "4i", 0, 0.2563, 0], ["Ga", "4j", 0, 0.1273, 0.5], ["Ga", "4j", 0, 0.3904, 0.5], ["Ga", "8p", 0.2475, 0.3813, 0]], "relaxed_in": "r²SCAN", "starting_structure": "a calculated one from the Alexandria database"}, "ground_state": {"method": "r²SCAN", "program": "our DFT code", "energy_above_hull_meV_per_atom": 63, "magnetic_order": "none"}, "notes_on_the_results": {"notes": ["Within 1.5 eV of the Fermi level the density of states, per eV and atom and averaged over about 0.1 eV, is highest (0.75) at −1.40 eV. Within 1.5 eV of the Fermi level it is lowest (0.22) at +1.45 eV."]}, "run_times": {"this_property": ["Our DFT code, r²SCAN single point with density of states (13 atoms, 324 k-points, 1,600-point k-mesh for the density of states): 67 s on 16 vCPUs (Intel Xeon)."]}}